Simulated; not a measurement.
{"formula": "BeGeN2", "space_group": "Pna2_1", "property": "point defect", "of": {"defect": "Be on Ge's site"}, "method": {"name": "DD-RSH-CAM supercell at one k-point, with the atoms held where r²SCAN left them after a search in PBEsol, and corrected for its size", "program": "VASP 6.6.1, with our DFT code for the band gap and the permittivities, and pydefect 0.10.1 for the correction", "known_error": "This sort of defect wasn't checked systematically, but donors' levels deeper than 0.1 eV were 0.4 eV from measured ones on average, and anion vacancies' 0.2 eV."}, "notes": ["Charges from 0 to −2 were calculated, in a supercell of 128 atoms whose images lie 11.3 Å apart. There, at one mean-value k-point, away from Γ, VASP relaxed eight defect structures with PBEsol, and then, with r²SCAN, the best at each charge that the defect held. A relaxation stops, often at its first step in the second functional, once it is predicted to gain under 4 meV more in the first or 8 meV in the second, and that gain is counted. One that runs out of steps may have up to 50 meV left. The size correction (after Kumagai and Oba) uses a static permittivity of 8.6 to 9.8 by axis.", "VASP then ran DD-RSH-CAM on four of the defect's structures and on the perfect cell, with the atoms held. Those are the states that were stable in r²SCAN or might become so, and the hybrid hasn't tested any other charge. The valence-band top is the perfect cell's highest level, moved by r²SCAN's step from its k-point to the true top, and the gap of 5.7 eV is DD-RSH-CAM's by our DFT code. DD-RSH-CAM's share of exact exchange falls from 100% at short range to 20% at long range, which is the inverse of the crystal's electronic permittivity, and is half way between at 0.3 Å.", "This Be has no valence electron left to give once the defect's charge is −2, so at 0 the further holes are on the host's atoms, some of which may have formed a new bond. Only the nearest neighbours are listed, so longer bonds may be left out.", "The remaining notes are on the crystal's structure and ground state.", "The gap in r²SCAN is typically 20 to 30% too narrow, by our tests."], "caution": "Some of these results are doubtful; see the notes after them.", "structure": {"cell": {"a": 5.144, "b": 5.906, "c": 4.838}, "sites": [["Be", "4a", 0.0803, 0.1251, 0], ["Ge", "4a", 0.09, 0.6246, -0.0002], ["N", "4a", 0.0739, 0.1171, 0.366], ["N", "4a", 0.0892, 0.6326, 0.3856]], "relaxed_in": "r²SCAN", "starting_structure": "a calculated one from the Materials Project"}, "values": {"host_band_gap_eV": 5.67, "stable_charges": [0, -1, -2], "further_charges_may_be_stable": true, "transition_levels": [{"charges": "0/-1", "above_valence_band_eV": null, "below_conduction_band_eV": null}, {"charges": "-1/-2", "above_valence_band_eV": 1.95, "below_conduction_band_eV": 3.72}]}, "ground_state": {"method": "r²SCAN", "program": "our DFT code", "energy_above_hull_meV_per_atom": 0, "magnetic_order": "none"}, "notes_on_the_results": {"notes": ["A carrier that is widely spread in r²SCAN isn't shown to be localised in the hybrid. In so small a cell its exchange with itself and the size correction then make its level too deep, so that isn't settled. In our tests such acceptors came out 0.15 to 0.35 eV deeper than measured.", "As the Fermi level rises through the gap, the defect's charge goes from 0 to −1, then −2. (0/−1) isn't settled, and came out 0.38 eV above the valence-band top and 5.29 eV below the conduction-band bottom. (−1/−2) lies 1.95 eV above the valence-band top and 3.72 eV below the conduction-band bottom. No positive state was found to be stable in the gap.", "Counting from the valence-band top, the study from r²SCAN's energies, in HSE06's gap of 5.0 eV, has (0/−1) not settled; (−1/−2) at 1.57 eV. That puts (−1/−2) 3.46 eV below HSE06's conduction-band bottom. That study's energy at a charge of −1 isn't plain r²SCAN's, whose self-interaction tends to spread a carrier. The trapped hole's energy is taken from its orbital, as calculated in the same structure without that carrier.", "At a charge of −2, it has 4 N at 1.76 to 1.81 Å, where Ge had 4 N at 1.86 Å. At a charge of −1, with one unpaired electron and 67% of the atoms' spin on one N, it has 3 N at 1.68 to 1.71 Å, where Ge had 4 N at 1.86 Å (of which 1 N is now 2.34 Å away), and lies 0.3 Å off the site. At a charge of 0, it has 3 N at 1.62 to 1.66 Å, where Ge had 4 N at 1.86 Å (of which 1 N is now 2.09 Å away), and lies 0.4 Å off the site, and one N atom has moved 1.0 Å off its site.", "With self-interaction taken out, the study in r²SCAN traps a hole 1.57 eV from the valence-band top, at a charge of −1. Methods can differ by half an eV or more on such a carrier, even on one structure.", "No run was made at a positive charge, since the search stops where PBEsol shows no level of the defect's own for more holes, so such a state isn't ruled out."]}, "run_times": {"this_property": ["Our DFT code, r²SCAN DFPT permittivity and Born charges with their ground state (16 atoms, 72 k-points, further k-points of its own for the field's response): 12 s on 16 vCPUs (AMD EPYC).", "Our DFT code, RPA@r²SCAN dielectric matrix at one q-point with its ground state (16 atoms, 4 k-points, 1,319 empty bands, 150 eV screening cutoff): 30 s on 16 vCPUs (AMD EPYC).", "Our DFT code, DD-RSH-CAM single point (16 atoms, 36 k-points): 27 s on 16 vCPUs (AMD EPYC).", "Our DFT code, r²SCAN single point (16 atoms, 72 k-points): 6 s on 4 vCPUs (AMD EPYC).", "Our DFT code, HSE06 single point (16 atoms, 36 k-points): 20 s on 16 vCPUs (AMD EPYC).", "Our DFT code, r²SCAN single point with band energies (16 atoms, 128 k-points, bands at 4 k-points): 9 s on 4 vCPUs (AMD EPYC).", "Our DFT code, r²SCAN DFPT Γ-point phonons, permittivity and Born charges with their ground state (16 atoms, 72 k-points, further k-points of its own for the field's response): 29 s on 16 vCPUs (AMD EPYC).", "pydefect, finite-size charge corrections, 17 runs: 2 to 8 s each on 4 vCPUs (AMD EPYC), summing to 61 s.", "Its runs, timed or not, include those on the perfect crystal, and the semilocal search for the defect's structures."]}}